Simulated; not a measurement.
{"title": "Diffusion of In through OsAl, by Al vacancies", "series": ["Guests in OsAl, on the Al site", "In in intermetallic compounds, on a host atom's site"], "method": "Plane-wave PAW DFT in our DFT code, in a neutral periodic cell of the ideal crystal, of fixed size, at 0 K, with no zero-point energy or spin–orbit coupling. The learned potentials PET-MAD-S 1.6 and PET-OMat-S 1.0 proposed starting structures, and give none of the values. r²SCAN relaxed them with quicker settings: a 2×2×2 k-mesh, a smearing of 0.2 eV, coarser grids, larger cores for a host's late metals, and plane waves that fade out around 390 eV. r²SCAN's energies are single points at those structures, on a 5×5×5 mesh (interpolated from a coarser one) with that cutoff at 570 eV and a search for lower electronic and magnetic states, and are extrapolated from a smearing of 0.1 eV to none. PBEsol, RPBE and optB86b-vdW gave single points on the coarse mesh, with spin only where r²SCAN has moments and with those structures stretched to each one's own lattice, and take r²SCAN's correction for the mesh.", "search": "As the barrier was high, each potential led a search of its own. In the one that is kept, the potential found 14 forms and tried 83 paths between them. Over both, r²SCAN made 35 relaxations, screened the saddles that could matter by single points, and made 9 climbing-image elastic bands, from bent starts. No saddle's vibrations were calculated. The search allows one vacancy, within 5.4 Å of the guest, and at most one host atom on a wrong site, so it leaves out clusters of vacancies. This is diffusion through the perfect lattice, while in a real film grain boundaries are often much faster.", "definitions": "The migration barrier is the highest saddle of the lowest path found on which the guest can travel without end, over the defect's lowest form. The pair has to travel as a whole, so the vacancy must also get round the guest, or leave it and come back. A binding energy is positive where the two attract. The activation energies are the highest saddle over the lone guest on its site, with and without the cost of making the vacancy, and hold at low temperature while few guests are paired. But where a vacancy costs less than the binding energy, most guests on these sites are paired in equilibrium, so the one with equilibrium vacancies counts from the pair, and equals the migration barrier. Clusters aren't allowed for. A guest that prefers another sort of site has to pay that difference too. A removed host atom goes to a reservoir at either of two limits. Each is where the host meets that pure element (hexagonal close-packed Os; face-centred cubic Al) or, if that comes first, where the other element's vacancies cost nothing. Each method has its own limits, which are named as in r²SCAN. These are outer bounds, which ignore antisites, the host's other compounds and any that the guest would form. A relaxation volume is by how much the defect would swell a free crystal, and directions are on the conventional cell's three axes.", "known_errors": "Against measurements, the main method's activation energies with equilibrium vacancies, taken at a pure element's chemical potential or midway between the two and not at these records' narrower limits, were 51% off on average (2.25 eV, and at worst 101% too high, for Mo in MoSi₂) for 10 cases in TiC, ZrC, NbC, NiAl, MoSi₂, TiSi₂, CoSi₂ and TiN, and 9 were too high. That misses our mark for the values. The other functionals erred alike. The cell's size and the search's limits explain a part. The rest, which wasn't tested, is probably that real samples are off stoichiometry, and diffuse by clusters of defects or along boundaries. So diffusion in a real film may be many decades faster. The barrier wasn't checked apart from the other terms. In tests, a final mesh 1.6 times as dense moved 9 barriers by 0.01 eV on average (0.4% of their size, and 0.03 eV at most), and 21 vacancies' formation energies by 0.03 eV on average (1.4% of their size, and 0.13 eV at most). Cells of twice the size moved 14 barriers by 0.09 eV on average (3.0% of their size, and 0.39 eV at most), and 12 vacancies' formation energies by 0.07 eV on average (2.3% of their size, and 0.29 eV at most). VASP in our DFT code's place moved 7 barriers by 0.01 eV on average (0.3% of their size, and 0.02 eV at most), and 4 vacancies' formation energies by 0.01 eV on average (0.3% of their size, and 0.02 eV at most). The search can miss a lower path or form. Of 53 routes that a test searched again, twice as hard and with other potentials, 4 ended with a saddle or a resting form over 0.1 eV lower, and 2 with one that much higher, by up to 23% of the barrier. Binding energies are less sure in proportion. The denser mesh moved 7 of them by 0.03 eV on average (9% of their size, and 0.06 eV at most), and the larger cells moved 10 by 0.04 eV (10%, and 0.14 eV at most).", "doubts": ["Some of these results are doubtful; see the notes after them."], "host": {"name": "OsAl", "structure": "CsCl type", "space_group": "Pm-3m (221)", "r²SCAN lattice constants, Å": [2.998, 2.998, 2.998], "r²SCAN bulk modulus, GPa": 253, "supercell": "108 sites, at least 12.72 Å from their images", "formation energy, eV per atom": {"r²SCAN": -0.44, "PBEsol": -0.35, "RPBE": -0.36, "optB86b-vdW": -0.37}, "r²SCAN mean Bader charges, e": {"Os": -2.29, "Al": 2.29}, "r²SCAN chemical potentials, in eV from the pure elements'": {"Os-rich": {"Os": 0.0, "Al": -0.89}, "Al-rich": {"Os": -0.89, "Al": 0.0}}}, "values": {"migration barrier, eV": {"r²SCAN": 4.42, "PBEsol": 4.23, "RPBE": 3.94, "optB86b-vdW": 3.94}, "vacancy's formation energy, eV": {"against pure Al": {"r²SCAN": 3.09, "PBEsol": 3.01, "RPBE": 2.78, "optB86b-vdW": 2.98}, "Os-rich": {"r²SCAN": 2.2, "PBEsol": 2.31, "RPBE": 2.06, "optB86b-vdW": 2.25}, "Al-rich": {"r²SCAN": 3.09, "PBEsol": 3.01, "RPBE": 2.78, "optB86b-vdW": 2.98}}, "activation energy with equilibrium vacancies, eV": {"Os-rich": {"r²SCAN": 5.97, "PBEsol": 5.91, "RPBE": 5.37, "optB86b-vdW": 5.57}, "Al-rich": {"r²SCAN": 6.85, "PBEsol": 6.62, "RPBE": 6.1, "optB86b-vdW": 6.31}}, "the lone vacancy": "It rebuilds itself, which gains 1.41 eV in r²SCAN with the quicker settings. Empty or shared site: Os. An atom of Os stands on a site of Al.", "binding energy of the lowest pair, eV": {"r²SCAN": 0.66, "PBEsol": 0.63, "RPBE": 0.62, "optB86b-vdW": 0.61}, "activation energy at a fixed concentration of vacancies, eV": {"r²SCAN": 3.77, "PBEsol": 3.61, "RPBE": 3.32, "optB86b-vdW": 3.33}, "the path's highest hop that moves the guest": {"in which": "the guest moves 2.79 Å", "its top over the lowest pair, eV": {"r²SCAN": 3.91, "PBEsol": 3.74, "RPBE": 3.38, "optB86b-vdW": 3.47}}, "directions": "That barrier is for travel in all three dimensions.", "agreement": "r²SCAN, PBEsol, RPBE and optB86b-vdW put the migration barrier from 3.94 to 4.42 eV, a spread of 11% of r²SCAN's value."}, "rates": {"about": "Each is log₁₀ of a rate in s⁻¹, as ν exp(−E/kT) with that functional's energy. ν is 6.7 THz, the frequency in a sine-shaped well of the limiting hop's r²SCAN height, length and mass. That leaves out the entropy and the number of equivalent hops, which can add two or more decades, and an error of 0.1 eV is 0.75 decades at 400 °C.", "one pair's passages over the highest saddle": {"100 °C": {"r²SCAN": -46.9, "PBEsol": -44.3, "RPBE": -40.4, "optB86b-vdW": -40.4}, "400 °C": {"r²SCAN": -20.3, "PBEsol": -18.9, "RPBE": -16.7, "optB86b-vdW": -16.7}, "800 °C": {"r²SCAN": -7.9, "PBEsol": -7.1, "RPBE": -5.7, "optB86b-vdW": -5.7}}}, "the lowest form, in r²SCAN": {"form": "The guest is on a site of Al, 0.23 Å from its centre. Empty or shared site: Os (2.4 Å from the guest). An atom of Os (4.7 Å from the guest) stands on a site of Al.", "guest's nearest atoms' distances, Å": {"Os": [2.64, 2.64, 2.65, 2.71, 2.71, 2.71, 2.82], "Al": [2.9, 2.9, 2.9, 3.14, 3.15, 3.15]}, "guest's Bader charge, e": 0.59, "guest's Bader volume, Å³": 14.7, "guest's moment, μB": 0.0, "relaxation volume, Å³": 5.2, "atoms around the guest (x y z from it, Å)": "Os 1.41 1.74 1.41; Os -1.74 -1.41 1.41; Os 1.41 -1.41 -1.74; Os -1.64 -1.39 -1.64; Os 1.39 1.64 -1.64; Os -1.65 1.65 1.38; Os -1.63 1.63 -1.62; Al -0.16 0.16 2.89; Al 2.89 0.16 -0.15; Al -0.16 -2.89 -0.15; Al -0.14 0.14 -3.14; Al -3.14 0.14 -0.14; Al -0.14 3.14 -0.14"}, "the highest saddle, in r²SCAN": {"on a hop in which": "an atom of Al moves 3.18 Å", "that atom's nearest atoms' distances, Å": {"Os": [2.36, 2.36, 2.37, 2.37]}, "guest's nearest atoms' distances, Å": {"Os": [2.65, 2.65, 2.68, 2.68, 2.69, 2.69, 2.7, 2.7], "Al": [3.0, 3.0, 3.06, 3.06, 3.08, 3.24]}, "guest's Bader charge, e": 0.69, "guest's Bader volume, Å³": 12.8, "guest's moment, μB": 0.0, "relaxation volume, Å³": 8.3, "atoms around the guest (x y z from it, Å)": "Os 1.50 -1.57 -1.52; Os 1.50 -1.58 1.52; Os -1.57 -1.29 1.75; Os -1.57 -1.29 -1.75; Os -1.51 1.59 -1.55; Os -1.51 1.59 1.55; Os 1.56 1.62 -1.50; Os 1.56 1.62 1.50; Al 3.00 0.02 0.00; Al -3.00 0.12 0.00; Al 0.11 0.13 -3.05; Al 0.11 0.13 3.05; Al 0.00 3.08 0.00; Al -1.49 -2.88 0.00"}, "path": {"about": "Energies here are r²SCAN's with the quicker settings, over form A, which is the lowest with the final ones. These hops can be repeated without end, and each round advances the guest by 2.12 Å along [1 0 1] on average.", "forms": {"A": {"energy, eV": 0.0, "form": "The guest is on a site of Al, 0.23 Å from its centre. Empty or shared site: Os (2.4 Å from the guest). An atom of Os (4.7 Å from the guest) stands on a site of Al."}, "B": {"energy, eV": 0.07, "form": "The guest is on a site of Al, 0.21 Å from its centre. Empty or shared site: Os (2.4 Å from the guest). An atom of Os (3.8 Å from the guest) stands on a site of Al."}, "C": {"energy, eV": 1.93, "form": "The guest is on a site of Al, 0.07 Å from its centre. Empty site: Al (4.2 Å from the guest)."}, "D": {"energy, eV": 1.94, "form": "The guest is on a site of Al, 0.11 Å from its centre. Empty site: Al (2.9 Å from the guest)."}}, "hops": [{"from": "B", "to": "C", "in which": "an atom of Os moves 2.11 Å", "top, eV": 2.37}, {"from": "C", "to": "D", "in which": "an atom of Al moves 3.18 Å", "top, eV": 4.48}, {"from": "D", "to": "D", "in which": "the guest moves 2.79 Å", "top, eV": 4.02}, {"from": "D", "to": "C", "in which": "an atom of Al moves 3.18 Å", "top, eV": 4.48}, {"from": "C", "to": "B", "in which": "an atom of Os moves 2.11 Å", "top, eV": 2.37}]}, "notes_on_the_results": {"doubts": ["A host atom's hop limits the path, and atoms can take wrong sites well under its top. Cycles with two host atoms on wrong sites weren't tried, so the barrier is an upper bound."]}, "run_times": ["r²SCAN relaxation of the perfect supercell, in our DFT code (108 atoms): 31 s on 16 vCPUs (AMD EPYC).", "r²SCAN single points at the full cutoff, on the fine mesh with a search for lower electronic states, and on the coarse mesh, in our DFT code, 7 runs (107 to 108 atoms): 37 to 59 s each on one H100.", "single points in PBEsol, RPBE, optB86b-vdW, in our DFT code, 4 runs (107 to 108 atoms): 12 to 29 s each on one H100.", "relaxations of a reference crystal or molecule in each functional, in our DFT code, 8 runs (1 to 2 atoms): 6 to 25 s each on 8 vCPUs (AMD EPYC, AMD EPYC 9755, Intel Xeon 6975P-C).", "a search for forms and paths with the learned potential PET-MAD-S 1.6, which only proposes structures (107 atoms): 1,487 s on 8 vCPUs (AMD EPYC).", "a stretch of the search for the lowest path, which is many r²SCAN relaxations and elastic bands, in our DFT code, 2 runs (107 atoms): 164 to 176 s each on one H100.", "a search for forms and paths with the learned potential PET-OMat-S 1.0, which only proposes structures (107 atoms): 971 s on 8 vCPUs (AMD EPYC).", "a search for single sites' forms with the learned potential PET-MAD-S 1.6, which only proposes structures, 2 runs (107 to 108 atoms): 71 to 162 s each on 4 vCPUs (AMD EPYC, Intel Xeon).", "r²SCAN relaxations of one site, in our DFT code, 2 runs (107 to 108 atoms): 62 to 82 s each on 8 vCPUs (AMD EPYC, Intel Xeon 6975P-C)."]}